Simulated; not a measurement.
{"formula": "ScHf2Zr3N6", "space_group": "C2/m", "property": "Bader charges", "method": {"name": "r²SCAN, with Bader's analysis of the density", "program": "our DFT code", "known_error": "In our tests on over 100 crystals, our DFT code's and VASP's mean charges of an element differed by 0.01 e in the median, and by about 0.3 e at most, in perchlorates, where our DFT code's match a calculation with all the electrons."}, "notes": ["A Bader charge is not an oxidation state: in a salt it's usually smaller, and in an alloy it also counts how the atoms share the space.", "Our own script averages the atoms' charges, and gives any maximum of the density on a bond between two like atoms of a non-metal or metalloid to those atoms.", "Electrons between the atoms, as in an electride, count as an atom's unless the density has a maximum there.", "The values leave out spin–orbit coupling."], "values": {"mean_charges_e": {"Sc": 1.78, "Hf": 2.15, "Zr": 1.93, "N": -1.98}, "mean_basin_volumes_Å3": {"Sc": 8.7, "Hf": 10.9, "Zr": 11.7, "N": 12.6}}, "structure": {"cell": {"a": 5.562, "b": 9.629, "c": 5.593, "beta": 109.36}, "sites": [["Sc", "2a", 0, 0, 0], ["Hf", "4g", 0, 0.3337, 0], ["Zr", "2d", 0, 0.5, 0.5], ["Zr", "4h", 0, 0.1635, 0.5], ["N", "4i", 0.2542, 0, 0.7616], ["N", "8j", 0.2478, 0.1675, 0.2422]], "relaxed_in": "r²SCAN", "starting_structure": "a calculated one from the Alexandria database"}, "ground_state": {"method": "r²SCAN", "program": "our DFT code", "energy_above_hull_meV_per_atom": 23, "magnetic_order": "none"}, "run_times": {"this_property": ["Our DFT code, r²SCAN single point with Bader charges (12 atoms, 600 k-points): 17 s on 16 vCPUs (AMD EPYC)."]}}